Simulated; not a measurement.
{"formula": "Cs2CuNbSe4", "space_group": "Fddd", "property": "relaxed structure and ground state", "method": {"name": "r²SCANh", "program": "dft", "in_general": "The crystal is relaxed with density functional theory in a plane-wave PAW code, using r²SCANh, a hybrid of r²SCAN with a tenth of exact exchange, with spin. DFT starts from a learned potential's guess (PET-MAD or PET-OMat) where that lies near the starting structure, and from the starting structure too where the guess goes far. A few collinear magnetic orders are tried wherever a moment survives, and the relaxation keeps the starting symmetry unless such an order lowers it. All this is at 0 K, for perfectly ordered crystals, without zero-point energy, spin–orbit coupling, a Hubbard U or long-range dispersion forces. Here r²SCAN relaxes each crystal first and searches its magnetic orders. r²SCANh then relaxes it again on a coarser k-mesh, and its energy is corrected to the usual mesh by the change that r²SCAN shows between the two. That leaves an error of about 2 meV per atom in an insulator, and up to 20 in a metal. Where both functionals give a crystal no moments and a gap of over 0.15 eV, and r²SCAN shows that the coarser mesh displaces its structure, that is corrected in the same way."}, "values": {"volume_Å3_per_atom": 34.44, "density_g_per_cm3": 4.45, "formation_energy_eV_per_atom": -1.214, "band_gap_eV": 2.53, "least_direct_gap_eV": 2.87, "magnetic_order": "none"}, "structure": {"origin_choice": 2, "cell": {"a": 5.8, "b": 14.749, "c": 25.77}, "sites": [["Cs", "16g", 0.125, 0.125, 0.4467], ["Cu", "8a", 0.125, 0.125, 0.125], ["Nb", "8b", 0.125, 0.125, 0.625], ["Se", "32h", 0.1192, 0.2814, 0.9283]], "relaxed_in": "r²SCANh", "starting_structure": "a measured one from the Crystallography Open Database", "before_relaxation": {"space_group": "Fddd", "origin_choice": 2, "cell": {"a": 5.804, "b": 14.486, "c": 25.418}, "sites": [["Cs", "16g", 0.125, 0.125, 0.4469], ["Cu", "8a", 0.125, 0.125, 0.125], ["Nb", "8b", 0.125, 0.125, 0.625], ["Se", "32h", 0.1181, 0.2796, 0.9292]]}}, "measured": ["Measured at 293 K: a = 5.804 Å, b = 14.486 Å and c = 25.418 Å (Rumpf et al., European Journal of Solid State and Inorganic Chemistry 34, 1187, 1997; COD 4030903). The relaxed volume is 3.1% larger. In the measured cell, the relaxed fractional coordinates put every atom within 0.04 Å of its measured place."], "notes_on_the_results": {"notes": ["Relaxed Cs₂CuNbSe₄: space group Fddd, 16 atoms in the primitive cell, 34.44 Å³ per atom, 4.45 g/cm³", "Neighbours: Cs has 8 Se at 3.71 to 3.96 Å. Cu has 4 Se at 2.45 Å and 2 Nb at 2.90 Å [CuSe₄ tetrahedron, angles 105 to 112°]. Nb has 4 Se at 2.41 Å and 2 Cu at 2.90 Å [NbSe₄ tetrahedron]. Se has 1 Nb at 2.41 Å, 1 Cu at 2.45 Å (Nb–Se–Cu 73°) and 4 Cs at 3.71 to 3.96 Å.", "Formation energy: −1.214 eV per atom, from bcc Cs (space group Im-3m), fcc Cu (space group Fm-3m), bcc Nb (space group Im-3m) and trigonal Se (space group P3_121).", "Magnetism: no moments.", "r²SCAN had relaxed the crystal to 34.46 Å³ per atom.", "Band gap (r²SCANh): 2.53 eV, indirect, from a point near k = (0.53, 0.12, 0.92) to Γ. The least direct gap is 2.87 eV, at a point near k = (0.48, 0.02, 0.05). On this structure r²SCAN's gap is 1.91 eV, and its least direct gap is 2.25 eV. Here k is in the reciprocal axes of the conventional cell."]}, "run_times": {"this_calculation": ["r²SCAN single point, 4 runs (16 atoms): from 9 s (15 k-points) to 25 s (80 k-points) on 4 vCPUs (AMD EPYC), summing to 75 s.", "r²SCAN relaxation (16 atoms, 20 k-points, 5 steps): 24 s on 4 vCPUs (AMD EPYC).", "r²SCANh relaxation (16 atoms, 15 k-points, 4 steps): 58 s on 16 vCPUs (AMD EPYC).", "r²SCAN single point with band energies, 3 runs (16 atoms, 20 k-points): from 9 s (bands at 45 k-points) to 11 s (bands at 41 k-points) on 16 vCPUs (AMD EPYC), summing to 29 s.", "r²SCAN single point with band energies (16 atoms, 20 k-points, bands at 15 k-points): 19 s on 4 vCPUs (AMD EPYC).", "r²SCANh single point with band energies (16 atoms, 24 k-points, bands at 3 k-points): 24 s on 32 vCPUs (AMD EPYC).", "Together these used 44 vCPU-minutes."]}}